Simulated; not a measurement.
{"formula": "SrAu2Ga2", "space_group": "I4/mmm", "property": "optical response and colour of a metal", "method": {"name": "r²SCAN", "program": "dft", "known_error": "In our tests on 21 metals, its reflectance near 633 nm missed the measured one by 4 percentage points in the median, but by 19 to 28 in copper, TiN and AuAl₂, and in an earlier test by 38 in VN."}, "notes": ["The spectrum is that of independent particles, without local fields or spin–orbit coupling. The free electrons' damping isn't calculated, but taken as 0.1 eV. The transitions between bands are smeared by 0.1 eV, and their lifetimes, which would smooth peaks and dips, are left out.", "A reflectance is a flat surface's at normal incidence, and the colour is that of its mirror reflection in daylight. They and ε are means over polarisations. The film is free-standing and has that mean ε, and the sunlight is AM1.5G. The sphere is far smaller than the wavelength, and a value for a range is a mean over photon energy.", "r²SCAN puts the filled d bands of Au too high, so any transitions from them begin too low, in a true metal by some tenths of an eV.", "The lowest plasmon is taken as the first energy at which ε₁ rises through zero with an ε₂ under 2, or under 5 if that zero is sharp. The strongest peak of energy loss can lie far higher. Over 8 eV ε₁ often grazes zero, so the plasmon can be many eV wide, and another zero could have counted. Its energy hasn't been tested against measurement."], "caution": "The crystal's structure or ground state is in some doubt; see the notes after the results.", "values": {"unscreened_plasma_energy_of_free_electrons_eV": 5.91, "least_unscreened_plasma_energy_over_polarisations_eV": 5.86, "polarisation_of_plasmon_and_onset": "none, as they are those of the mean ε", "lowest_plasmon_eV": 11.39, "interband_onset_eV": null, "reflectance_percent": {"450 nm": 65, "550 nm": 68, "633 nm": 72, "650 nm": 71}, "permittivity_at_633_nm": {"ε1": -15, "ε2": 16}, "interband_ε2": {"0.5 eV": 58, "0.75 eV": 35, "1 eV": 18, "1.25 eV": 22, "1.5 eV": 25, "2 eV": 14, "3 eV": 5.3, "5 eV": 6.2}, "plasmonic_quality_−ε1/ε2_at_633_nm": 0.93, "colour_CIELAB": {"L*": 86, "a*": 0, "b*": 3, "C*": 3}, "sunlight_absorbed_by_an_opaque_piece_percent": 29, "daylight_through_a_10_nm_film_percent": 30, "width_of_hyperbolic_range_eV": 0.0, "absorption_of_a_small_sphere_in_water_um2_per_um3": {"400 to 700 nm": 29, "700 to 1350 nm": 4.5}, "mean_interband_ε2_from_800_to_2500_nm": 29}, "structure": {"cell": {"a": 4.584, "c": 10.256}, "sites": [["Sr", "2a", 0, 0, 0], ["Au", "4d", 0, 0.5, 0.25], ["Ga", "4e", 0, 0, 0.374]], "relaxed_in": "r²SCAN", "starting_structure": "a calculated one from the Open Quantum Materials Database"}, "ground_state": {"method": "r²SCAN", "program": "dft", "energy_above_hull_meV_per_atom": 31, "magnetic_order": "none"}, "notes_on_the_results": {"notes": ["The mean ε₁ first rises through zero at 4.31 eV, but with an ε₂ of 4.1 that is too damped to count as a plasmon. With such a loss a zero counts only if its width is under a fifth of its energy, and this one's width is 1.53 eV. The lowest zero that is sharp, or has little loss, is the plasmon at 11.39 eV. By axis, the lowest plasmons are: none under 8 eV (a zero at 4.48 eV is too damped) across c and 3.38 eV along c.", "Up to 8 eV, the mean ε₂ of the transitions between bands has local peaks of 25 at 1.5 eV and 6.8 at 5.2 eV. It is already over 1 at 0.3 eV, the lowest energy that is looked at, so no onset is given. A clear window, in which it stays under 1 just above the plasmon, is looked for only where the plasmon lies under 5 eV.", "Between 0.5 and 5 eV, a small sphere of it in water absorbs with its most prominent peak at 4.12 eV, where its cross-section for each volume is 75 μm² per μm³ and ε is −1.9 + 4.6i for the polarisation that absorbs most. The sphere's plasmon needs ε₁ near −3.5 and a small ε₂.", "From 3.39 eV to 4.47 eV, ε₁ is negative for one polarisation and positive for another, and that is the widest of several such stretches. But to count as hyperbolic it has to be larger in size than ε₂ in both, and no such range is 0.05 eV wide. Within that stretch it comes nearest at 3.58 eV, where ε is −2.9 + 5.6i across c and 1.7 + 3.2i along c.", "The remaining notes are on the crystal's structure and ground state.", "The crystal lies 31 meV per atom above another structure of this formula, one from the Materials Project in space group P4/nmm."]}, "run_times": {"this_property": ["r²SCAN single point with independent-particle optics (5 atoms, 600 k-points, 76 bands, k·p interpolation between the k-points): 34 s on 4 vCPUs (AMD EPYC)."]}}